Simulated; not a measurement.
{"formula": "TaNb2Se4S2", "space_group": "Cm", "property": "magnetic moments under pressure", "method": {"name": "r²SCAN+rVV10, from cells of slightly less and more volume with the shape and atoms relaxed, at 0 K", "program": "dft", "known_error": "In our tests of r²SCAN on three strongly magnetic metals, the net moment's fall with pressure was within 12% of the measured one in two of them, but three times too small in YFe₂, and in 29 crystals whose d ln m/d ln V was 1 or more, another meta-GGA found no magnetic order in half, and typically differed by a factor of two in the rest."}, "notes": ["Its molecules, chains or layers are only weakly bound to one another, so the modulus, and any slope per GPa, is rough.", "The values leave out spin–orbit coupling.", "The remaining notes are on the crystal's structure and ground state.", "r²SCAN+rVV10 can give a metal moments that are too large, or that the real one lacks, and can choose the wrong order."], "caution": "The crystal's structure or ground state is in some doubt; see the notes after the results.", "structure": {"cell": {"a": 5.909, "b": 3.415, "c": 19.308, "beta": 95.94}, "sites": [["Ta", "2a", 0, 0, 0], ["Nb", "2a", 0.2206, 0, 0.6721], ["Nb", "2a", 0.437, 0, 0.331], ["Se", "2a", 0.0745, 0, 0.2431], ["Se", "2a", 0.1338, 0, 0.4189], ["Se", "2a", 0.5238, 0, 0.5843], ["Se", "2a", 0.5832, 0, 0.76], ["S", "2a", 0.3044, 0, 0.9203], ["S", "2a", 0.3583, 0, 0.0799]], "relaxed_in": "r²SCAN+rVV10", "starting_structure": "a calculated one from the Alexandria database"}, "values": {"log_moment_slope_with_log_volume": 0.59, "hydrostatic_bulk_modulus_GPa": 37.1}, "ground_state": {"method": "r²SCAN+rVV10", "program": "dft", "energy_above_hull_meV_per_atom": 13, "magnetic_order": "antiferromagnetic", "kind_of_order_is_decided_in_this_method": false}, "notes_on_the_results": {"notes": ["With 2% less and more volume (steps of 0.02 in ln V), and the shape and atoms relaxed, in the same magnetic order, the pressure changes by +0.83 and −0.65 GPa, which is a bulk modulus of 37.1 GPa. Each 1% of volume changes a by 0.14%, b by 0.14% and c by 0.72%, and the angles too.", "The integral of the spin density's size, which is 0.24 μB per atom, changes by −1.27% when squeezed and by +1.10% when stretched, so d ln m/d ln V is 0.59.", "The remaining notes are on the crystal's structure and ground state.", "The crystal's structure is within 0.1 Å of space group R3m.", "The crystal's relaxation began in space group P3m1 with 9 atoms in the primitive cell, and didn't keep that symmetry.", "The magnetic order is undecided, since the lowest states are too close to rank with confidence.", "The ground state's bands, in r²SCAN+rVV10, touch or overlap only slightly, and that functional can close a real gap.", "Spin–orbit coupling takes the ground state's density of states at the Fermi level from 0.19 to 0.44 per eV per atom."]}, "run_times": {"this_property": ["r²SCAN+rVV10 relaxation in a fixed cell, 9 runs (36 atoms, 160 k-points, spin-polarised): from 1.7 min (1 step) to 7.1 min (6 steps) on 16 vCPUs (AMD EPYC), summing to 39 min."]}}